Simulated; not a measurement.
{"series": "The cleavage of C49 crystals on (1 1 0)", "what_changes": "the crystal", "about": "These values are gathered from the members' own records, and the series may have further members that aren't given here. A pair of members is compared in the methods that have both. The methods disagree on it if two put it in opposite orders, each by more than any stated margin, and it's otherwise too close to tell if one is within that margin. Signs are counted likewise. A percentage is null where the mean size is within the margin. Agreement between methods doesn't show that they're right.", "quantities": [{"quantity": "the lowest relaxed work of separation, in J/m²", "methods_and_checks": ["The work of separation is the energy to part the crystal at a cut, per unit area, and so is the sum of the two new faces' energies. The rigid one moves the two sides apart with no atom relaxed, and the traction is its slope with the opening. r²SCAN relaxed a member in VASP 6.6.1 (a patched build), and any other functional is a single point on its structures, strained to its own lattice but for HSE06 and r²SCAN+rVV10. The main method missed its check against published measurements, most of them taken from abstracts or at second hand: Griffith's toughness was off by 64% (1.3 MPa√m) at the median of 12 measured planes of metallic crystals, and too low in 9, as plastic flow adds to the real one, and the order was right in 60% of the pairs whose measurements differ by over 30%. The plane of lowest toughness was one that is seen to cleave most readily in 36 of 47 crystals."], "members": [{"member": "TiSi2", "note": "From either of two starts, a single point for PBEsol's value kept under half the moments of the state that it repeats, so it may be another magnetic state's. r²SCAN gave the host's atoms at the faces moments of up to 0.66 μB, though the crystal isn't a magnet. It tends to overstate metals' magnetism.", "r2SCAN": 3.9, "PBEsol": 4.23, "RPBE": 3.33, "r2SCAN+rVV10": 4.38}, {"member": "HfSi2", "note": "From either of two starts, a single point for PBEsol's value kept under half the moments of the state that it repeats, so it may be another magnetic state's. From either of two starts, a single point for RPBE's value kept under half the moments of the state that it repeats, so it may be another magnetic state's. r²SCAN gave the host's atoms at the faces moments of up to 0.27 μB, though the crystal isn't a magnet. It tends to overstate metals' magnetism. The wider slab's relaxation reaches its held middle, whose bonds changed by up to 4.9% and whose forces reach 0.3 eV/Å. So a thicker slab may give a lower work. Atoms over 2 Å below the wider slab's faces moved by up to 3.0 Å, which in a metastable crystal may begin another phase. Part of the gain would then be the crystal's, and grow with the slab's thickness.", "r2SCAN": 3.63, "PBEsol": 4.07, "RPBE": 3.09, "r2SCAN+rVV10": 4.12}], "agreement": {"margin": 0.03, "all methods": {"on_each_member's_sign": {"agree": 2, "disagree": 0}, "on_each_pair's_order": {"agree": 1, "disagree": 0}}, "PBEsol against r2SCAN": {"on_each_member's_sign": {"agree": 2, "disagree": 0}, "on_each_pair's_order": {"agree": 1, "disagree": 0}, "mean_difference": 0.385, "mean_absolute_difference_as_percent_of_the_mean_size": 10.2, "mean_absolute_difference_in_changes_between_members_as_percent_of_their_mean_size": 40.7}, "RPBE against r2SCAN": {"on_each_member's_sign": {"agree": 2, "disagree": 0}, "on_each_pair's_order": {"agree": 1, "disagree": 0}, "mean_difference": -0.555, "mean_absolute_difference_as_percent_of_the_mean_size": 14.7, "mean_absolute_difference_in_changes_between_members_as_percent_of_their_mean_size": 11.1}, "r2SCAN+rVV10 against r2SCAN": {"on_each_member's_sign": {"agree": 2, "disagree": 0}, "on_each_pair's_order": {"agree": 1, "disagree": 0}, "mean_difference": 0.485, "mean_absolute_difference_as_percent_of_the_mean_size": 12.9, "mean_absolute_difference_in_changes_between_members_as_percent_of_their_mean_size": 3.7}}}, {"quantity": "the rigid work of separation, in J/m²", "methods_and_checks": ["The work of separation is the energy to part the crystal at a cut, per unit area, and so is the sum of the two new faces' energies. The rigid one moves the two sides apart with no atom relaxed, and the traction is its slope with the opening. r²SCAN relaxed a member in VASP 6.6.1 (a patched build), and any other functional is a single point on its structures, strained to its own lattice but for HSE06 and r²SCAN+rVV10. The main method missed its check against published measurements, most of them taken from abstracts or at second hand: Griffith's toughness was off by 64% (1.3 MPa√m) at the median of 12 measured planes of metallic crystals, and too low in 9, as plastic flow adds to the real one, and the order was right in 60% of the pairs whose measurements differ by over 30%. The plane of lowest toughness was one that is seen to cleave most readily in 36 of 47 crystals."], "members": [{"member": "TiSi2", "note": "From either of two starts, a single point for PBEsol's value kept under half the moments of the state that it repeats, so it may be another magnetic state's. r²SCAN gave the host's atoms at the faces moments of up to 0.66 μB, though the crystal isn't a magnet. It tends to overstate metals' magnetism.", "r2SCAN": 4.33, "PBEsol": 4.64, "RPBE": 3.78, "r2SCAN+rVV10": 4.8}, {"member": "HfSi2", "note": "From either of two starts, a single point for PBEsol's value kept under half the moments of the state that it repeats, so it may be another magnetic state's. From either of two starts, a single point for RPBE's value kept under half the moments of the state that it repeats, so it may be another magnetic state's. r²SCAN gave the host's atoms at the faces moments of up to 0.27 μB, though the crystal isn't a magnet. It tends to overstate metals' magnetism. The wider slab's relaxation reaches its held middle, whose bonds changed by up to 4.9% and whose forces reach 0.3 eV/Å. So a thicker slab may give a lower work. Atoms over 2 Å below the wider slab's faces moved by up to 3.0 Å, which in a metastable crystal may begin another phase. Part of the gain would then be the crystal's, and grow with the slab's thickness.", "r2SCAN": 4.18, "PBEsol": 4.4, "RPBE": 3.55, "r2SCAN+rVV10": 4.64}], "agreement": {"margin": 0.03, "all methods": {"on_each_member's_sign": {"agree": 2, "disagree": 0}, "on_each_pair's_order": {"agree": 1, "disagree": 0}}, "PBEsol against r2SCAN": {"on_each_member's_sign": {"agree": 2, "disagree": 0}, "on_each_pair's_order": {"agree": 1, "disagree": 0}, "mean_difference": 0.265, "mean_absolute_difference_as_percent_of_the_mean_size": 6.2, "mean_absolute_difference_in_changes_between_members_as_percent_of_their_mean_size": 60.0}, "RPBE against r2SCAN": {"on_each_member's_sign": {"agree": 2, "disagree": 0}, "on_each_pair's_order": {"agree": 1, "disagree": 0}, "mean_difference": -0.59, "mean_absolute_difference_as_percent_of_the_mean_size": 13.9, "mean_absolute_difference_in_changes_between_members_as_percent_of_their_mean_size": 53.3}, "r2SCAN+rVV10 against r2SCAN": {"on_each_member's_sign": {"agree": 2, "disagree": 0}, "on_each_pair's_order": {"agree": 1, "disagree": 0}, "mean_difference": 0.465, "mean_absolute_difference_as_percent_of_the_mean_size": 10.9, "mean_absolute_difference_in_changes_between_members_as_percent_of_their_mean_size": 6.7}}}, {"quantity": "the peak of the rigid traction, in GPa", "methods_and_checks": ["The work of separation is the energy to part the crystal at a cut, per unit area, and so is the sum of the two new faces' energies. The rigid one moves the two sides apart with no atom relaxed, and the traction is its slope with the opening. r²SCAN relaxed a member in VASP 6.6.1 (a patched build), and any other functional is a single point on its structures, strained to its own lattice but for HSE06 and r²SCAN+rVV10. The main method missed its check against published measurements, most of them taken from abstracts or at second hand: Griffith's toughness was off by 64% (1.3 MPa√m) at the median of 12 measured planes of metallic crystals, and too low in 9, as plastic flow adds to the real one, and the order was right in 60% of the pairs whose measurements differ by over 30%. The plane of lowest toughness was one that is seen to cleave most readily in 36 of 47 crystals."], "members": [{"member": "TiSi2", "note": "From either of two starts, a single point for PBEsol's value kept under half the moments of the state that it repeats, so it may be another magnetic state's. r²SCAN gave the host's atoms at the faces moments of up to 0.66 μB, though the crystal isn't a magnet. It tends to overstate metals' magnetism.", "r2SCAN": 28.9, "PBEsol": 30.3, "RPBE": 25.9, "r2SCAN+rVV10": 29.8}, {"member": "HfSi2", "note": "From either of two starts, a single point for PBEsol's value kept under half the moments of the state that it repeats, so it may be another magnetic state's. From either of two starts, a single point for RPBE's value kept under half the moments of the state that it repeats, so it may be another magnetic state's. r²SCAN gave the host's atoms at the faces moments of up to 0.27 μB, though the crystal isn't a magnet. It tends to overstate metals' magnetism. The wider slab's relaxation reaches its held middle, whose bonds changed by up to 4.9% and whose forces reach 0.3 eV/Å. So a thicker slab may give a lower work. Atoms over 2 Å below the wider slab's faces moved by up to 3.0 Å, which in a metastable crystal may begin another phase. Part of the gain would then be the crystal's, and grow with the slab's thickness.", "r2SCAN": 26.3, "PBEsol": 27.3, "RPBE": 23.3, "r2SCAN+rVV10": 27.2}], "agreement": {"margin": 0.3, "all methods": {"on_each_member's_sign": {"agree": 2, "disagree": 0}, "on_each_pair's_order": {"agree": 1, "disagree": 0}}, "PBEsol against r2SCAN": {"on_each_member's_sign": {"agree": 2, "disagree": 0}, "on_each_pair's_order": {"agree": 1, "disagree": 0}, "mean_difference": 1.2, "mean_absolute_difference_as_percent_of_the_mean_size": 4.3, "mean_absolute_difference_in_changes_between_members_as_percent_of_their_mean_size": 15.4}, "RPBE against r2SCAN": {"on_each_member's_sign": {"agree": 2, "disagree": 0}, "on_each_pair's_order": {"agree": 1, "disagree": 0}, "mean_difference": -3.0, "mean_absolute_difference_as_percent_of_the_mean_size": 10.9, "mean_absolute_difference_in_changes_between_members_as_percent_of_their_mean_size": 0.0}, "r2SCAN+rVV10 against r2SCAN": {"on_each_member's_sign": {"agree": 2, "disagree": 0}, "on_each_pair's_order": {"agree": 1, "disagree": 0}, "mean_difference": 0.9, "mean_absolute_difference_as_percent_of_the_mean_size": 3.3, "mean_absolute_difference_in_changes_between_members_as_percent_of_their_mean_size": 0.0}}}, {"quantity": "Griffith's toughness at its least, in MPa√m", "methods_and_checks": ["The work of separation is the energy to part the crystal at a cut, per unit area, and so is the sum of the two new faces' energies. The rigid one moves the two sides apart with no atom relaxed, and the traction is its slope with the opening. r²SCAN relaxed a member in VASP 6.6.1 (a patched build), and any other functional is a single point on its structures, strained to its own lattice but for HSE06 and r²SCAN+rVV10. The main method missed its check against published measurements, most of them taken from abstracts or at second hand: Griffith's toughness was off by 64% (1.3 MPa√m) at the median of 12 measured planes of metallic crystals, and too low in 9, as plastic flow adds to the real one, and the order was right in 60% of the pairs whose measurements differ by over 30%. The plane of lowest toughness was one that is seen to cleave most readily in 36 of 47 crystals."], "members": [{"member": "TiSi2", "note": "From either of two starts, a single point for PBEsol's value kept under half the moments of the state that it repeats, so it may be another magnetic state's. r²SCAN gave the host's atoms at the faces moments of up to 0.66 μB, though the crystal isn't a magnet. It tends to overstate metals' magnetism.", "r2SCAN": 1.02}, {"member": "HfSi2", "note": "From either of two starts, a single point for PBEsol's value kept under half the moments of the state that it repeats, so it may be another magnetic state's. From either of two starts, a single point for RPBE's value kept under half the moments of the state that it repeats, so it may be another magnetic state's. r²SCAN gave the host's atoms at the faces moments of up to 0.27 μB, though the crystal isn't a magnet. It tends to overstate metals' magnetism. The wider slab's relaxation reaches its held middle, whose bonds changed by up to 4.9% and whose forces reach 0.3 eV/Å. So a thicker slab may give a lower work. Atoms over 2 Å below the wider slab's faces moved by up to 3.0 Å, which in a metastable crystal may begin another phase. Part of the gain would then be the crystal's, and grow with the slab's thickness.", "r2SCAN": 0.94}]}]}